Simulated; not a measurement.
{"formula": "YI3", "space_group": "R-3", "property": "refractive index and optical absorption", "method": {"name": "r²SCAN with spin–orbit coupling, by independent particles, with the shift that would give HSE06's gap without the coupling, and without excitons, local fields or phonons", "program": "dft", "known_error": "In our tests it missed 15 measured gaps of compounds of Tl, Pb or Bi by 0.4 eV on average, mostly too low, and eight refractive indices were 4% too high."}, "notes": ["Each transition is smeared by 0.1 eV, which limits how well an onset is placed.", "Local fields would lower the index and the absorption most for light polarised perpendicular to its layers. In our tests on four layered semiconductors, that index less the one within the layers was 0.2 to 0.6 too high, so a large birefringence may be half the real one, and a small one many times too small or of the wrong sign.", "The onsets share the error of HSE06's gap. In our tests on 150 semiconductors to which it gave 1 to 4 eV, HSE06 missed the measured gap by 0.3 eV on average, and was up to about 1 eV too narrow in ionic ones.", "The remaining notes are on the crystal's structure and ground state.", "The gap of a halide in r²SCAN+rVV10 is typically 25 to 35% too narrow, by our tests.", "With spin–orbit coupling a gap in r²SCAN+rVV10 is usually too narrow, so it needn't be nearer the real one than the gap without."], "structure": {"cell": {"a": 7.493, "c": 20.812}, "sites": [["Y", "6c", 0, 0, 0.1663], ["I", "18f", 0.0009, 0.3423, 0.4158]], "relaxed_in": "r²SCAN+rVV10", "starting_structure": "a measured one from the Crystallography Open Database"}, "values": {"refractive_index_at_long_wavelengths": 2.09, "electronic_permittivity": 4.35, "refractive_index_at_589_nm": 2.18, "refractive_index_at_589_nm_by_polarisation": {"across c": 2.2, "along c": 2.16}, "birefringence_at_long_wavelengths": 0.027, "birefringence_at_589_nm": 0.037, "abbe_number": 15, "onset_of_direct_absorption_at_1_per_μm_eV": 3.73, "onset_above_band_gap_eV": 0.38, "onset_of_direct_absorption_at_10_per_μm_eV": 3.87, "direct_absorption_at_589_nm_per_μm": 0, "efficiency_of_an_ideal_solar_cell_0.5_μm_thick_by_direct_absorption_percent": 0.4}, "ground_state": {"method": "r²SCAN+rVV10", "program": "dft", "energy_above_hull_meV_per_atom": 0, "magnetic_order": "none"}, "notes_on_the_results": {"notes": ["Every transition is moved up by 0.58 eV, which without the coupling would make the least direct gap 3.92 eV, as in HSE06. The coupling narrows r²SCAN's least direct gap by 0.20 eV, to 3.15 eV, which the shift makes 3.73 eV. It narrows r²SCAN's band gap by 0.32 eV, and the same change turns the 3.67 eV in HSE06 into 3.35 eV.", "The polarisations' onsets lie close together: their spread, from where one reaches 1 per μm to where all do, is 0.01 eV.", "Up to 11 eV, the mean ε₂, smoothed, has peaks of 4.5 at 4.3 eV, 4.9 at 6.4 eV and 5.2 at 7.7 eV.", "Without the coupling, by the same functional and shift, absorption would reach 1 per μm at 3.93 eV, which is 0.26 eV above its band gap of 3.67 eV; the index at 589 nm would be 2.17; the Abbe number would be 15.5; a film's efficiency would be 0.1%."]}, "run_times": {"this_property": ["r²SCAN single point, 2 runs (8 atoms): 7 s (3×3×3 k-mesh) and 9 s (5×5×5 k-mesh) on 4 vCPUs (AMD EPYC).", "r²SCAN single point with band energies, 4 runs (8 atoms, 3×3×3 k-mesh): from 7 s (bands at 15 k-points) to 16 s (bands at 51 k-points) on 4 vCPUs (AMD EPYC), summing to 47 s.", "HSE06 single point with band energies (8 atoms, 16 k-points, bands at 2 k-points): 17 s on 16 vCPUs (AMD EPYC).", "r²SCAN+SOC single point with band energies (8 atoms, 3×3×3 k-mesh, with a search for the band edges over many further k-points): 7 s on 16 vCPUs (AMD EPYC).", "r²SCAN+SOC single point with independent-particle optics (8 atoms, 4×4×4 k-mesh, 12×12×12 k-mesh for the optics, 134 empty bands): 20 min on 32 vCPUs (AMD EPYC).", "r²SCAN single point with independent-particle optics (8 atoms, 4×4×4 k-mesh, 12×12×12 k-mesh for the optics, 67 empty bands): 2.2 min on 16 vCPUs (AMD EPYC).", "r²SCAN single point with independent-particle optics (8 atoms, 4×4×4 k-mesh, 67 empty bands): 11 min on 4 vCPUs (AMD EPYC).", "Together these used 12 vCPU-hours."]}}